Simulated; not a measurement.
{"formula": "C16H14N4", "space_group": "P2_1/c", "property": "Bader charges", "method": {"name": "r²SCAN+rVV10, with Bader's analysis of the density", "program": "our DFT code", "known_error": "In our tests on over 100 crystals, our DFT code's and VASP's mean charges of an element differed by 0.01 e in the median, and by about 0.3 e at most, in perchlorates, where our DFT code's match a calculation with all the electrons."}, "notes": ["Sites are numbered by element in the order of the structure's list, and are given only where an element's atoms differ by 0.05 e or more.", "A Bader charge is not an oxidation state: in a salt it's usually smaller, and in an alloy it also counts how the atoms share the space.", "Our own script averages the atoms' charges, and gives any maximum of the density on a bond between two like atoms of a non-metal or metalloid to those atoms."], "caution": "The crystal's structure or ground state is in some doubt; see the notes after the results.", "structure": {"cell": {"a": 14.158, "b": 4.894, "c": 9.433, "beta": 104.31}, "sites": [["C", "4e", 0.0717, 0.1527, 0.0656], ["C", "4e", 0.1556, 0.3248, 0.1434], ["C", "4e", 0.2247, 0.5539, 0.8177], ["C", "4e", 0.2405, 0.1542, 0.2252], ["C", "4e", 0.3017, 0.7105, 0.8967], ["C", "4e", 0.3349, 0.2028, 0.212], ["C", "4e", 0.3959, 0.6594, 0.884], ["C", "4e", 0.4123, 0.0472, 0.2916], ["H", "4e", 0.1301, 0.0416, 0.7189], ["H", "4e", 0.1512, 0.5947, 0.8276], ["H", "4e", 0.1787, 0.0451, 0.564], ["H", "4e", 0.2878, 0.6282, 0.4676], ["H", "4e", 0.3477, 0.1367, 0.6395], ["H", "4e", 0.4564, 0.7196, 0.4457], ["H", "4e", 0.4857, 0.0879, 0.2815], ["N", "4e", 0.0149, 0.6899, 0.4034], ["N", "4e", 0.088, 0.5342, 0.4707]], "relaxed_in": "r²SCAN+rVV10", "starting_structure": "a measured one from the Crystallography Open Database"}, "values": {"mean_charges_e": {"C": 0.1, "H": 0.06, "N": -0.63}, "charges_of_unlike_sites_e": {"C1": 1.07, "C2": 0.02, "C3": -0.06, "C4": -0.02, "C5": -0.04, "C6": -0.04, "C7": -0.05, "C8": -0.05}, "mean_basin_volumes_Å3": {"C": 10.3, "H": 6.5, "N": 14.9}}, "ground_state": {"method": "r²SCAN+rVV10", "program": "our DFT code", "energy_above_hull_meV_per_atom": 264, "magnetic_order": "none"}, "notes_on_the_results": {"notes": ["The remaining notes are on the crystal's structure and ground state.", "Its volume ends 5% smaller than in the measured structure from which it began. The calculation leaves out thermal and zero-point expansion.", "In our tests on crystals of molecules, so narrow a gap in r²SCAN+rVV10 was typically 25 to 40% narrower than HSE06's, which may itself be too narrow."]}, "run_times": {"this_property": ["Our DFT code, r²SCAN+rVV10 single point with Bader charges (68 atoms, 70 k-points): 48 s on 16 vCPUs (Intel Xeon)."]}}